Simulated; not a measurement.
{"formula": "Ti(IO3)2F2", "space_group": "P2_1", "property": "relaxed structure and formation energy", "method": {"name": "r²SCAN+rVV10", "program": "our DFT code", "known_error": "On layered crystals in our tests, it missed measured formation enthalpies by 0.08 eV per atom and volumes by 1.9% on average. Its competing phases and elements may have used any of our builds. Put on one zero, their energies agreed within 0.13 meV per atom in nine of ten, but about one magnetic run in fifty ended in another state."}, "notes": ["A learned potential took the relaxation's first steps, and DFT finished it. No distortion of lower symmetry was looked for, except any that an order of spins or orbitals brings, so the crystal may be unstable against one.", "The values with spin–orbit coupling rest on a further run, with no atom moved. All the others leave it out. In our tests on six compounds, our DFT code and VASP differed by 0.01 eV per atom on average in the coupling's effect on the formation energy.", "The hull is built from a list of measured and predicted phases of these elements, in the same method. Most of those were relaxed by a learned potential and then loosely by DFT, which in a few left the potential's cell as it was.", "In our tests the cohesive energies of 22 transition metals missed by 0.4 eV per atom on average, and a compound carries its elements' errors in proportion.", "A label such as I1 counts that element's sites, in the structure's order.", "Our list of phases has no other structure of this formula, so none was compared.", "In a wide-gap oxide of Ti, V, Nb, Ta, Mo or W, the gap in r²SCAN+rVV10 is typically 0 to 15% below the measured edge of absorption, by our tests."], "values": {"formation_energy_eV_per_atom": -1.509, "energy_above_hull_meV_per_atom": 0, "cohesive_energy_eV_per_atom": 3.93, "band_gap_eV": 3.2, "gap_is_direct": false, "least_direct_gap_eV": 3.41, "density_g_per_cm3": 4.75, "volume_Å3_per_atom": 13.86, "magnetic_order": "none", "formation_energy_with_spin_orbit_eV_per_atom": -1.497, "band_gap_with_spin_orbit_eV": 3.18, "least_direct_gap_with_spin_orbit_eV": 3.39, "dimensions_of_bonding": 2, "is_polar": true, "nearest_neighbours_Å": {"I–O": 1.81, "Ti–F": 1.85}, "neighbours": {"Ti": "2 F at 1.85 and 1.88 Å and 4 O at 1.91 to 1.99 Å [TiF₂O₄ octahedron, angles 86 to 93°]", "I1 and I2": "4 O (3 at 1.81 to 1.85 and 1 at 2.38 to 2.40 Å) [IO₃ trigonal pyramid]", "O1, O2, O4 and O6": "1 I at 1.83 to 1.85 Å and 1 Ti at 1.91 to 1.99 Å (I–O–Ti 138 to 142°)", "O3 and O5": "2 I (1 at 1.81 to 1.82 and 1 at 2.38 to 2.40 Å) (103 to 104° apart)", "F1 and F2": "1 Ti at 1.85 to 1.88 Å"}, "lowest_mixture_of_other_formulas": [{"formula": "I2O5", "space_group": "P2_1/c", "share_of_atoms": 0.636, "formation_energy_eV_per_atom": -0.289, "structure_is_from": "the Materials Project"}, {"formula": "TiOF2", "space_group": "P3_121", "share_of_atoms": 0.364, "formation_energy_eV_per_atom": -3.587, "structure_is_from": "our own calculations"}], "energy_above_that_mixture_meV_per_atom": -20}, "structure": {"cell": {"a": 5.356, "b": 9.464, "c": 6.253, "beta": 105.89}, "sites": [["Ti", "2a", 0.1827, 0, 0.2957], ["I", "2a", 0.2044, 0.3938, 0.3549], ["I", "2a", 0.429, 0.6238, 0.0498], ["O", "2a", 0.0305, 0.886, 0.4776], ["O", "2a", 0.1403, 0.6107, 0.8114], ["O", "2a", 0.1547, 0.5792, 0.2843], ["O", "2a", 0.3385, 0.1312, 0.1196], ["O", "2a", 0.4855, 0.4382, 0.1213], ["O", "2a", 0.4883, 0.405, 0.5998], ["F", "2a", 0.0893, 0.8728, 0.0631], ["F", "2a", 0.2804, 0.1352, 0.524]], "relaxed_in": "r²SCAN+rVV10", "before_relaxation": {"source": "a guess, made by putting other elements into another crystal's structure, and relaxing or resizing it with learned potentials", "space_group": "P2_1", "cell": {"a": 5.356, "b": 9.76, "c": 6.313, "beta": 105.62}, "sites": [["Ti", "2a", 0.1827, 0, 0.294], ["I", "2a", 0.2055, 0.393, 0.3536], ["I", "2a", 0.4273, 0.6164, 0.0555], ["O", "2a", 0.0254, 0.8892, 0.4728], ["O", "2a", 0.1389, 0.6068, 0.8163], ["O", "2a", 0.1536, 0.5741, 0.279], ["O", "2a", 0.3424, 0.1241, 0.1189], ["O", "2a", 0.4843, 0.4343, 0.1266], ["O", "2a", 0.4913, 0.4046, 0.5956], ["F", "2a", 0.0912, 0.8751, 0.065], ["F", "2a", 0.2798, 0.1329, 0.5176]]}}, "notes_on_the_results": {"notes": ["Through its 4 O and 2 F, Ti shares corners with 4 I. Through its 4 O, each I shares an edge with 1 I, and corners with 2 Ti.", "The strongest bonds, judged by their lengths, form layers, and the shortest contact between those is I–F at 2.65 Å.", "The formation energy is relative to ω-Ti (lower in r²SCAN+rVV10 than its usual form), solid I₂, O₂ molecules and F₂ molecules.", "The relaxed crystal is itself among the listed phases, one built by analogy with a form of SnI₂O₆F₂.", "No moments survive from a start with parallel spins.", "The band gap is indirect, from Γ to the zone-boundary point k = (0, 0.5, 0.5). The least direct gap lies at Γ. Here k is in the reciprocal axes of the conventional cell."]}, "run_times": {"relaxation_and_ground_state": ["The learned potential PET-MAD, first guess at the structure, which DFT may not use (22 atoms): 13 s on 4 vCPUs (AMD EPYC).", "Our DFT code, r²SCAN+rVV10 single point (22 atoms, 40 k-points, spin-polarised): 14 s on 16 vCPUs (Intel Xeon).", "Our DFT code, r²SCAN+rVV10 single point (22 atoms, 24 k-points): 14 s on 4 vCPUs (Intel Xeon).", "Our DFT code, r²SCAN+rVV10 relaxation, 2 runs (22 atoms): 18 s (126 k-points, 2 steps) and 30 s (40 k-points, 13 steps) on 16 vCPUs (Intel Xeon).", "Our DFT code, r²SCAN+rVV10 single point with band energies, 3 runs (22 atoms, 40 k-points): from 11 s (bands at 26 k-points) to 16 s (bands at 99 k-points) on 16 vCPUs, summing to 42 s.", "Our DFT code, r²SCAN+rVV10+SOC single point with band energies (22 atoms, 24 k-points, bands at 14 k-points): 23 s on 16 vCPUs (AMD EPYC).", "Together these used 36 vCPU-minutes."]}}